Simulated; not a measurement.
{"formula": "Tl2TcBr4Cl2", "space_group": "C2/m", "property": "magnetic ground state among collinear orders", "method": {"name": "r²SCAN+rVV10", "program": "dft", "known_error": "On insulators without a U in our tests, it told rightly whether a magnet has a net moment or is an antiferromagnet in 124 of 135, missed measured ordered moments by 0.4 μB on average, and gave an order to 9 of 22 that really have none. Its competing phases and elements may have used any of our builds. Put on one zero, their energies agreed within 0.13 meV per atom in nine of ten, but about one magnetic run in fifty ended in another state."}, "notes": ["The moments are spins alone, and a site's is that within a sphere whose radius is about 0.4 of its atom's shortest bond. That holds only a third to three quarters of a 4d or 5d ion's spin.", "The values with spin–orbit coupling rest on a further run, with no atom moved and the spins started along c. All the others leave it out.", "Without a U, the gap in r²SCAN+rVV10 of a compound with moments on an open d shell can be several times too narrow."], "caution": "Some of these results are doubtful; see the notes after them.", "structure": {"cell": {"a": 12.011, "b": 7.23, "c": 7.369, "beta": 127.24}, "sites": [["Tl", "4i", 0.2486, 0, 0.7276], ["Tc", "2a", 0, 0, 0], ["Br", "8j", 0.0231, 0.2449, 0.7823], ["Cl", "4i", 0.2435, 0, 0.2811]], "relaxed_in": "r²SCAN+rVV10", "starting_structure": "a calculated one from the Alexandria database"}, "values": {"magnetic_order": "antiferromagnetic", "kind_of_order_is_decided_in_this_method": true, "net_moment_μB_per_formula_unit": 0.0, "site_moments_μB": {"Tc": [2.02, -2.02], "Cl": [0.06, -0.06]}, "with_spin_orbit": {"sizes_of_spin_moments_μB": {"Tc": 2.02}}, "without_it_on_the_same_k_points": {"sizes_of_spin_moments_μB": {"Tc": 2.02}}, "list_of_orders": [{"order": "the ground state's order (spins opposed in all of the Tc–Tc pairs at 7.02 Å, all at 7.07 Å and none at 7.38 Å)", "energy_meV_per_magnetic_atom": -14.6}, {"order": "spins opposed in half of the Tc–Tc pairs at 7.02 Å, half at 7.07 Å and all at 7.38 Å", "energy_meV_per_magnetic_atom": -12.9}, {"order": "spins opposed in half of the Tc–Tc pairs at 7.02 Å, half at 7.07 Å and none at 7.38 Å", "energy_meV_per_magnetic_atom": -10.9}, {"order": "spins opposed in all of the Tc–Tc pairs at 7.02 Å, none at 7.07 Å and all at 7.38 Å", "energy_meV_per_magnetic_atom": -9.6}, {"order": "parallel spins", "energy_meV_per_magnetic_atom": 0}]}, "ground_state": {"method": "r²SCAN+rVV10", "program": "dft", "energy_above_hull_meV_per_atom": 0}, "notes_on_the_results": {"notes": ["By their coarse meshes of k-points, the list's energies can be several meV off.", "Spins are opposed in all of the Tc–Tc pairs at 7.01 Å and in all at 7.06 Å. The spins form alternating (100) layers, 4.8 Å apart. With its spins parallel, the net moment is 3.00 μB per formula unit, which counts the spin outside the spheres too.", "This is the lowest state found from seven collinear starts. The list's distances and energies, per Tc, are from rougher runs with fewer k-points, on the structure relaxed from parallel spins. With the two compared states relaxed and with the full k-points, this state lies 15.0 meV per Tc below parallel spins. The list leaves out further states, from −9.4 up."]}}